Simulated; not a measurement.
{"fragment": "COOH", "formula": "CHO2", "face": "Ir(111)", "about": "Part of a network of reactions for the thermal atomic layer deposition of Ir on itself. The slab was cut from the crystal at rev-vdW-DF2's lattice (a = 3.859 Å), and is 11.1 Å thick, with its lowest 67% of atoms held. In rev-vdW-DF2's tests of this slab with Cl, CO and an adatom, a finer k-mesh than the energies' moved an energy of adsorption by up to 0.02 eV (1.0%), a wider cell (where the site was the same) by 0.05 eV (2.3%), and more held layers by 0.06 eV (2.9%), where the percentages are of those energies' mean size.", "method": "Plane-wave PAW DFT. rev-vdW-DF2 made the structures and vibrations, from starts that learned potentials proposed, and r²SCAN+rVV10, optB88-vdW and RPBE are single points on those structures. optB88-vdW is close kin to rev-vdW-DF2, so their agreement shows little, and RPBE has no dispersion, so it binds large fragments too weakly. A star marks what is adsorbed. Each fragment is alone in its cell on a clean face, where a film that grows is crowded and rough. Energies are electronic, with no zero-point energy unless they say so. The slab is Ir96, with its lowest 64 atoms held, in a cell of 1.03 nm² by 27.5 Å, with a dipole correction. Its k-mesh is 2×2 shifted for structures and 3×3 shifted for energies, which are extrapolated from a Gaussian smearing of 0.2 eV. Each energy had a search for lower electronic states. rev-vdW-DF2's also tested for a magnet, and the other methods have spin only where it found one. Free molecules and solids were relaxed in rev-vdW-DF2 too, in cells and meshes of their own, and each method has one cutoff for them and the slab. Atoms count as bonded within 1.22 times the sum of their covalent radii plus 0.1 Å, and hollows of different stacking aren't told apart. Wavenumbers are with the slab held still, so by the reduced mass the stretch of a bond to one of its atoms is too low, by up to about half where that atom is much the lighter.", "search": "The learned potential PET-MAD relaxed 48 starts, which were made by docking it at random sites. It then tried 32 changes to the lowest. Another learned potential relaxed 96 more starts. DFT relaxed 3 of the proposed structures.", "known_errors": ["Against 9 binding energies of H, O and small molecules on Ru, Rh and Ir, derived from measurements, the mean absolute error was 0.33 eV (29% of the mean size) in rev-vdW-DF2, 0.49 (43%) in r²SCAN+rVV10, 0.33 (29%) in optB88-vdW and 0.29 (25%) in RPBE. In rev-vdW-DF2, all of them were too strong. RPBE's error is mostly that of NH₃ and two alkanes, which it binds too weakly or not at all. In rev-vdW-DF2, 7 differences between them of over 0.2 eV (0.61 on average) were 25% off, and 100% had the right sign. So rev-vdW-DF2 missed our pass mark (0.2 eV and 25%, with differences under 50% off and 85% right in sign). Trends between faces are barely tested. No measured case had a halogen, a precursor or a large ligand, or was on Mo or a compound.", "A random 75 early fragments were searched again, about three times as hard and from another seed. In rev-vdW-DF2 that found a state over 0.1 eV lower (3% of a mean formation energy) in 6 of them, by at most 0.8 eV. The larger ones among them had had about 50 to 65 starts on PET-MAD, where later ones have 112."], "first_starts_that_became_something_else_on_PET-MAD": {"CO* + OH*": 1, "CO2* + H*": 1}, "formation_energy_eV": {"reaction": "2 H2O(g) + CH4(g) → COOH* + 3.5 H2(g)", "rev-vdW-DF2": 1.02, "r²SCAN+rVV10": 1.05, "optB88-vdW": 0.98, "RPBE": 1.9, "range": "0.92 eV, 74% of their mean size (0.07 eV without RPBE)", "signs": "agree"}, "in_rev-vdW-DF2": {"bonded": "O to 1 Ir; C to 1 Ir", "bonds_to_the_slab_Å": {"O1–Ir(s)": [2.15], "C2–Ir(s)": [1.99]}, "own_bonds_Å": {"O1–C2": 1.27, "C2–O3": 1.33, "O3–H4": 0.98}, "bader_charge_e": -0.24, "bader_charges_e": {"O1": -1.04, "C2": 1.29, "O3": -1.07, "H4": 0.58}, "work_function_eV": {"clean": 5.75, "with_it": 5.65}, "d_band_centre_of_the_bonded_atoms_when_clean_eV": -2.13, "largest_move_of_a_slab_atom_Å": 0.13, "wavenumbers_cm-1": "62 162 163 296 385 516 586 710 1136 1249 1430 3569", "poses_and_their_eV_above_it_on_the_structures_mesh": [["O to 1 Ir; C to 1 Ir", 0.0], ["C to 1 Ir; O to 1 Ir", 0.45]], "structure_Å": "O1 0.00 0.00 2.10; C2 0.62 -1.10 1.97; O3 0.95 -1.72 3.10; H4 1.42 -2.54 2.86; Ir(s) -0.35 0.60 0.06; Ir(s) 1.02 -1.77 0.13"}, "run_times": ["a search for a fragment's poses with the learned potential PET-MAD (100 atoms): 265 s on 16 vCPUs (AMD EPYC).", "relaxations with a learned potential, and not DFT (100 atoms): 12 s on one shared H100.", "rev-vdW-DF2 relaxation of a slab, 4 runs (96 to 100 atoms): 58 to 142 s each on 16 vCPUs (AMD EPYC).", "rev-vdW-DF2 single point on a slab, with a search for lower electronic states, 3 runs (96 to 100 atoms): 30 to 641 s each on 16 vCPUs (AMD EPYC).", "r²SCAN+rVV10 single point on a slab, with a search for lower electronic states, 2 runs (96 to 100 atoms): 202 to 206 s each on 16 vCPUs (AMD EPYC).", "optB88-vdW single point on a slab, with a search for lower electronic states, 2 runs (96 to 100 atoms): 52 to 63 s each on 16 vCPUs (AMD EPYC).", "RPBE single point on a slab, with a search for lower electronic states, 2 runs (96 to 100 atoms): 39 to 55 s each on 16 vCPUs (AMD EPYC).", "rev-vdW-DF2 force constants of an adsorbate by finite differences in the DFT code (100 atoms): 522 s on 16 vCPUs (AMD EPYC)."]}